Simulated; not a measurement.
{"formula": "NiZn", "space_group": "P4/mmm", "property": "surface energy and work function", "of": {"face": "(1 0 1)", "termination": "NiZn, with NiZn at 2.06 Å beneath it as cut"}, "method": {"name": "r²SCAN on a slab", "program": "dft", "known_error": "In our r²SCAN tests, work functions were 0.2 eV too low on average and up to 0.7 (37 faces of 16 crystals), and five elements' mean surface energies within 21% of measurement; compounds' are untested."}, "notes": ["The slab has no spin, so any moment that Ni would take up at the face is left out.", "The surface stress is rough: in our test on one face of a metal, it went from 0.8 to 1.9 N/m with the mesh and the thickness.", "The cut breaks 35.6 Ni–Zn (2.48 Å), 8.9 Ni–Ni (2.69 Å) and 8.9 Zn–Zn (2.69 Å) bonds per nm², for the two new faces together.", "The slab is bare and stoichiometric. A learned potential (PET-OMat) chose its cut and starting positions, from which r²SCAN relaxed it. A reconstruction may have been missed, and no other thickness was tried."], "caution": "The crystal's structure or ground state is in some doubt; see the notes after the results.", "structure": {"cell": {"a": 2.692, "c": 3.192}, "sites": [["Ni", "1a", 0, 0, 0], ["Zn", "1d", 0.5, 0.5, 0.5]], "relaxed_in": "r²SCAN", "starting_structure": "a measured one from the Crystallography Open Database", "slab": {"atoms": 16, "thickness_A": 16.5, "surface_cell": {"a": 2.69, "b": 4.18, "gamma": 90.0}}}, "values": {"surface_energy_J_per_m2": 1.67, "work_function_eV": 4.85, "tensile_surface_stress_averaged_over_directions_N_per_m": 2.9, "outer_atoms_move_out_from_slab_middle_A": {"Zn": 0.14, "Ni": -0.14}}, "ground_state": {"method": "r²SCAN", "program": "dft", "energy_above_hull_meV_per_atom": 0, "magnetic_order": "none"}, "notes_on_the_results": {"notes": ["The remaining notes are on the crystal's structure and ground state.", "Its volume ends 5% smaller than in the measured structure from which it began, which is beyond the usual error."]}, "run_times": {"this_property": ["The learned potential PET-OMat, first guess at the structure, which DFT may not use (2 atoms): 7 s on 4 vCPUs (AMD EPYC).", "The learned potential PET-OMat, screening and relaxations of candidate slabs, 3 runs (at most 112 atoms): from 17 s (1 face) to 73 s (12 faces) on 16 vCPUs (AMD EPYC), summing to 1.9 min.", "r²SCAN relaxation in a fixed cell, 5 runs (cell with vacuum): from 10 s (10 atoms, 196 k-points, 4 steps) to 26 s (24 atoms, 84 k-points, 4 steps) on 16 vCPUs (AMD EPYC), summing to 98 s.", "r²SCAN single point, 4 runs (cell with vacuum): from 18 s (12 atoms, 357 k-points) to 44 s (16 atoms, 273 k-points) on 16 vCPUs (AMD EPYC), summing to 1.9 min.", "r²SCAN single point, 6 runs: from 10 s (2 atoms, 21×21×21 k-mesh) to 37 s (10 atoms, 441 k-points, cell with vacuum) on 4 vCPUs (AMD EPYC), summing to 2.2 min.", "Together these used 96 vCPU-minutes.", "These runs were for 5 cuts of its faces together."]}}